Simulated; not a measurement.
{"formula": "La3Cu3Sb4", "space_group": "I-43d", "property": "point defect", "of": {"defect": "La on Cu's site"}, "method": {"name": "DD-RSH-CAM supercell at one k-point, with the atoms held where r²SCAN left them after a search in PBEsol, and corrected for its size", "program": "VASP 6.6.1, with our DFT code for the band gap and the permittivities, and pydefect 0.10.1 for the correction"}, "notes": ["Those differ slightly, which adds to the error of any difference between the runs, and can by itself fail a check.", "Charges from +2 to −2 were calculated, in a supercell of 60 atoms whose images lie 9.9 Å apart. There, at one mean-value k-point, away from Γ, VASP relaxed 19 defect structures with PBEsol, and then, with r²SCAN, the best at each charge that the defect held. A relaxation stops, often at its first step in the second functional, once it is predicted to gain under 4 meV more in the first or 8 meV in the second, and that gain is counted. One that runs out of steps may have up to 50 meV left. The size correction (after Kumagai and Oba) uses a static permittivity of 25, from our DFT code's perturbation theory with r²SCAN. That functional gives this crystal a direct gap of only 0.43 eV, so the permittivity is a rough one, from a coarse k-mesh that avoids the points of high symmetry.", "Where La has a partly filled d or f shell, its levels are less sure, since its structures and spins come from semilocal functionals, and a hybrid too can misplace such a shell. Much of the conduction-band bottom lies on La, whose 4f levels r²SCAN misplaces, so the defect's levels are less sure than usual.", "Only the nearest neighbours are listed, so longer bonds may be left out."], "caution": "Some of these results are doubtful; see the notes after them.", "structure": {"cell": {"a": 9.888}, "sites": [["La", "12a", 0.375, 0, 0.25], ["Cu", "12b", 0.875, 0, 0.25], ["Sb", "16c", 0.0779, 0.0779, 0.0779]], "relaxed_in": "r²SCAN", "starting_structure": "a calculated one from the Materials Project"}, "values": {"host_band_gap_eV": 0.32, "stable_charges": null, "transition_levels": [{"charges": "+2/+1", "above_valence_band_eV": null, "below_conduction_band_eV": null}, {"charges": "+1/0", "above_valence_band_eV": null, "below_conduction_band_eV": null}]}, "ground_state": {"method": "r²SCAN", "program": "our DFT code", "energy_above_hull_meV_per_atom": 0, "magnetic_order": "none"}, "notes_on_the_results": {"notes": ["VASP then ran DD-RSH-CAM on four of the defect's structures and on the perfect cell, with the atoms held. Those are the states that were stable in r²SCAN or might become so, with any other spin that lay lowest in PBEsol but that neither of the two could hold, and the hybrid hasn't tested any other charge. The valence-band top is the perfect cell's highest level, moved by r²SCAN's step from its k-point to the true top, and the gap of 0.3 eV is DD-RSH-CAM's by our DFT code. These values leave out spin–orbit coupling, which narrows the ground state's gap by 0.10 eV. DD-RSH-CAM's share of exact exchange falls from 100% at short range to 5% at long range, which is the inverse of the crystal's electronic permittivity, and is half way between at 0.4 Å. In our tests DD-RSH-CAM gives Cu₂O its measured gap, but makes those of CuCl, CuBr and CuI 0.5 to 0.8 eV too wide.", "The study in r²SCAN has these doubts. At a charge of +1 the electron settles on La, whose empty 4f levels r²SCAN puts too low, so that charge's energy and levels aren't settled. Whether a charge more negative than +1 is stable isn't known, since that turns on an energy that this method can't give. The hybrid ran only on its structures, so a level beside a charge of +1 isn't settled here either.", "As the Fermi level rises through the gap, the defect's charge seems to go from +2 to +1, then 0. (+2/+1) is shallow: no deeper state of its electron was found, and a hydrogen-like model with a calculated band mass of 0.29 free-electron masses binds it by roughly 0.024 eV. (+1/0) is shallow: no deeper state of its electron was found, and a hydrogen-like model with a calculated band mass of 0.29 free-electron masses binds it by under 0.01 eV. No negative state was found to be stable in the gap (though the crossing (+2/−1) lies only 0.20 eV inside the conduction band).", "Counting from the valence-band top, the study from r²SCAN's energies, in HSE06's gap of 0.5 eV, has (+2/+1) at 0.38 eV; (+1/0) not settled. That puts (+2/+1) 0.16 eV below HSE06's conduction-band bottom. Not all of that study's levels are settled.", "At a charge of +2, it has 4 Sb at 2.97 to 3.00 Å and 4 La at 3.23 to 3.27 Å, where Cu had 4 Sb at 2.74 Å and 4 La at 3.03 Å.", "The remaining notes are on the crystal's structure and ground state.", "The ground state's band edges weren't searched for again with spin–orbit coupling, so its gap with that may be too wide.", "In r²SCAN, a gap as narrow as this crystal's is often half the real one, or less."], "on_the_method": {"known_error": "This sort of defect wasn't checked systematically, but donors' levels deeper than 0.1 eV were 0.4 eV from measured ones on average, and anion vacancies' 0.2 eV."}}, "run_times": {"this_property": ["Our DFT code, r²SCAN DFPT permittivity and Born charges with their ground state (20 atoms, 5×5×5 k-mesh, further k-points of its own for the field's response): 5.9 min on 4 vCPUs (Intel Xeon 6975P-C).", "Our DFT code, RPA@r²SCAN dielectric matrix at one q-point with its ground state (20 atoms, 1 k-point, 2,017 empty bands, 150 eV screening cutoff): 98 s on 16 vCPUs (Intel Xeon).", "Our DFT code, DD-RSH-CAM single point (20 atoms, 32 k-points): 2.9 min on 16 vCPUs (Intel Xeon).", "Our DFT code, DD-RSH-CAM's screened stand-in single point with band energies (20 atoms, 32 k-points, bands at 1 k-point): 4.1 min on 16 vCPUs (AMD EPYC).", "Our DFT code, r²SCAN single point (20 atoms, 3×3×3 k-mesh): 12 s on 4 vCPUs (Intel Xeon 6975P-C).", "Our DFT code, HSE06 single point with band energies (20 atoms, 32 k-points, bands at 1 k-point): 5.2 min on 16 vCPUs (Intel Xeon).", "Our DFT code, r²SCAN single point with band energies (20 atoms, 4×4×4 k-mesh, bands at 4 k-points): 39 s on 4 vCPUs (Intel Xeon).", "Our DFT code, r²SCAN DFPT permittivity and Born charges with their ground state (20 atoms, 3×3×3 k-mesh): 15 min on 16 vCPUs (Intel Xeon).", "Our DFT code, r²SCAN DFPT Γ-point phonons with their ground state (20 atoms, 3×3×3 k-mesh): 24 min on 16 vCPUs (AMD EPYC).", "pydefect, finite-size charge corrections, 21 runs: 2 to 3 s each on 4 vCPUs (AMD EPYC), summing to 52 s.", "Its runs, timed or not, include those on the perfect crystal, and the semilocal search for the defect's structures."]}}